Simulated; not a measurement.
{"formula": "SrGeF6", "space_group": "R-3", "property": "effective masses", "method": {"name": "r²SCAN without spin–orbit coupling or phonons, as the bare bands' conductivity masses, averaged over each edge's carriers at 300 K", "program": "The DFT code and BoltzTraP2 26.3.1", "known_error": "We have no test on bands as narrow as its holes', whose masses depend strongly on the functional, and whose real carriers often hop as small polarons, while in our tests the electrons' masses of 12 semiconductors were 8% off HSE06's."}, "notes": ["A carrier's mass is the harmonic mean over directions.", "The distance to the next band is the least at one k-point, among the states within 0.1 eV of the edge.", "Coordinates of k are in the reciprocal axes of the conventional cell.", "The remaining notes are on the crystal's structure and ground state.", "The gap of a halide in r²SCAN is typically 25 to 35% too narrow, by our tests."], "values": {"electron_mass_mₑ": 0.65, "electron_masses_by_direction_mₑ": {"in the ab plane": 0.65, "along c": 0.63}, "electron_density_of_states_mass_mₑ": 0.64, "effective_density_of_conduction_states_at_300_K_per_cm3": 1.3e+19, "conduction_bottom_at": "Γ", "distance_to_the_next_conduction_band_eV": 3.38, "hole_mass_mₑ": 15, "hole_masses_by_direction_mₑ": {"in the ab plane": 19, "along c": 10}, "hole_density_of_states_mass_mₑ": 23, "effective_density_of_valence_states_at_300_K_per_cm3": 2.8e+21, "valence_top_at": "zone-boundary point k = (0.5, 0, 0.5)", "distance_to_the_next_valence_band_eV": 0.0}, "structure": {"cell": {"a": 5.307, "c": 14.743}, "sites": [["Sr", "3a", 0, 0, 0], ["Ge", "3b", 0, 0, 0.5], ["F", "18f", -0.0139, 0.2689, 0.571]], "relaxed_in": "r²SCAN", "starting_structure": "a calculated one, made by putting other elements into a structure from the Materials Project or the Crystallography Open Database and relaxing it with the learned potential PET-OMat"}, "ground_state": {"method": "r²SCAN", "program": "dft", "energy_above_hull_meV_per_atom": 23, "magnetic_order": "none"}, "notes_on_the_results": {"notes": ["The remaining notes are on the crystal's structure and ground state.", "The crystal lies 23 meV per atom above another structure of this formula, one built by analogy with a form of BaGeF₆, in space group R-3m."]}, "run_times": {"this_property": ["r²SCAN single point with band energies, 2 runs (8 atoms, 98 k-points): 9 s (bands at 78 k-points) and 9 s (bands at 94 k-points) on 4 vCPUs (AMD EPYC).", "r²SCAN single point with band energies, 3 runs (8 atoms, 98 k-points): from 7 s (bands at 302 k-points) to 11 s (bands at 320 k-points) on 16 vCPUs (AMD EPYC), summing to 28 s.", "BoltzTraP2, band interpolation and Boltzmann transport (8 atoms, 6 bands, 434 irreducible k-points): 13 s on 4 vCPUs (Intel Xeon).", "Together these used 9.5 vCPU-minutes."]}}